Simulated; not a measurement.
{"formula": "CuAuSn", "space_group": "I4/mmm", "property": "surface energy and work function", "of": {"face": "(0 0 1)", "termination": "Sn, with Au at 0.30 Å beneath it as cut"}, "method": {"name": "r²SCAN on a slab", "program": "dft", "known_error": "In our r²SCAN tests, work functions were 0.2 eV too low on average and up to 0.7 (37 faces of 16 crystals), and five elements' mean surface energies within 21% of measurement; compounds' are untested."}, "notes": ["The surface stress is rough: in our test on one face of a metal, it went from 0.8 to 1.9 N/m with the mesh and the thickness.", "The cut breaks 11.8 Au–Sn (2.75 Å) bonds per nm², for the two new faces together.", "The slab is bare and stoichiometric. A learned potential (PET-OMat) chose its cut and starting positions, from which r²SCAN relaxed it. A reconstruction may have been missed, and no other thickness was tried.", "The values leave out spin–orbit coupling."], "structure": {"cell": {"a": 4.109, "c": 12.839}, "sites": [["Cu", "4c", 0, 0.5, 0], ["Au", "4e", 0, 0, 0.1312], ["Sn", "4e", 0, 0, 0.3451]], "relaxed_in": "r²SCAN", "starting_structure": "a calculated one from the Materials Project", "slab": {"atoms": 12, "thickness_A": 12.8, "surface_cell": {"a": 4.11, "b": 4.11, "gamma": 90.0}}}, "values": {"surface_energy_J_per_m2": 0.76, "work_function_eV": 4.61, "tensile_surface_stress_averaged_over_directions_N_per_m": 0.9, "outer_atoms_move_out_from_slab_middle_A": {"Sn": 0.03}}, "ground_state": {"method": "r²SCAN", "program": "dft", "energy_above_hull_meV_per_atom": 24, "magnetic_order": "none"}, "run_times": {"this_property": ["The learned potential PET-OMat, first guess at the structure, which DFT may not use (6 atoms): 13 s on 4 vCPUs (AMD EPYC).", "The learned potential PET-OMat, screening and relaxations of candidate slabs, 3 runs (at most 112 atoms): from 43 s (1 face) to 3.1 min (12 faces) on 16 vCPUs, summing to 4.8 min.", "r²SCAN relaxation in a fixed cell (12 atoms, 81 k-points, cell with vacuum, 4 steps): 13 s on 4 vCPUs (AMD EPYC 9R45).", "r²SCAN relaxation in a fixed cell, 4 runs (cell with vacuum, 5 steps): from 48 s (30 atoms, 49 k-points) to 2.1 min (48 atoms, 30 k-points) on 16 vCPUs (AMD EPYC), summing to 6.7 min.", "r²SCAN relaxation in a fixed cell (60 atoms, 21 k-points, cell with vacuum, 5 steps): 6 s on one H100 GPU.", "r²SCAN single point, 4 runs: from 39 s (12 atoms, 196 k-points, cell with vacuum) to 82 s (6 atoms, 1,904 k-points) on 4 vCPUs, summing to 4.0 min.", "r²SCAN single point, 7 runs: from 59 s (12 atoms, 952 k-points) to 3.7 min (60 atoms, 50 k-points, cell with vacuum) on 16 vCPUs, summing to 14 min.", "Together these used 7.2 vCPU-hours and 6 s of an H100.", "These runs were for 6 cuts of its faces together."]}}